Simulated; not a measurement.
{"formula": "CaIr4B4", "space_group": "P4_2/nmc", "property": "relaxed structure and formation energy", "method": {"name": "r²SCAN", "program": "our DFT code", "known_error": "On alloys and other crystals with few anions or none in our tests, it missed measured formation enthalpies by 0.05 eV per atom and volumes by 1.5% on average. Its competing phases and elements may have used any of our builds. Put on one zero, their energies agreed within 0.13 meV per atom in nine of ten, but about one magnetic run in fifty ended in another state."}, "notes": ["A learned potential took the relaxation's first steps, and DFT finished it. No distortion of lower symmetry was looked for, except any that an order of spins or orbitals brings, so the crystal may be unstable against one.", "The values with spin–orbit coupling rest on a further run, with no atom moved. All the others leave it out. In our tests on six compounds, our DFT code and VASP differed by 0.01 eV per atom on average in the coupling's effect on the formation energy.", "The hull is built from a list of measured and predicted phases of these elements, in the same method. Most of those were relaxed by a learned potential and then loosely by DFT, which in a few left the potential's cell as it was.", "In our tests the cohesive energies of 22 transition metals missed by 0.4 eV per atom on average, and a compound carries its elements' errors in proportion.", "The states at the Fermi level are averaged over about 0.1 eV.", "The formation energy is relative to fcc Ca, fcc Ir and α-rhombohedral B."], "structure": {"origin_choice": 2, "cell": {"a": 5.388, "c": 7.365}, "sites": [["Ca", "2a", 0.75, 0.25, 0.75], ["Ir", "8g", 0.25, 0.5028, 0.6062], ["B", "8g", 0.25, 0.0739, 0.9038]], "relaxed_in": "r²SCAN", "before_relaxation": {"source": "a calculated one from the Alexandria database", "space_group": "P4_2/nmc", "origin_choice": 2, "cell": {"a": 5.422, "c": 7.417}, "sites": [["Ca", "2a", 0.75, 0.25, 0.75], ["Ir", "8g", 0.25, 0.5023, 0.606], ["B", "8g", 0.25, 0.0746, 0.9031]]}}, "values": {"formation_energy_eV_per_atom": -0.456, "energy_above_hull_meV_per_atom": 96, "cohesive_energy_eV_per_atom": 6.61, "band_gap_eV": 0.0, "states_at_fermi_level_per_eV_per_atom": 0.37, "unenhanced_sommerfeld_coefficient_mJ_per_K2_per_mol_of_atoms": 0.87, "density_g_per_cm3": 13.24, "volume_Å3_per_atom": 11.88, "magnetic_order": "none", "formation_energy_with_spin_orbit_eV_per_atom": -0.434, "band_gap_with_spin_orbit_eV": 0.0, "states_at_fermi_level_with_spin_orbit_per_eV_per_atom": 0.36, "dimensions_of_bonding": 3, "is_polar": false, "nearest_neighbours_Å": {"B–B": 1.9, "Ir–B": 2.2, "Ca–Ir": 2.94}, "neighbours": {"Ca": "12 Ir (4 at 2.94 and 8 at 3.20 Å) and 12 B (8 at 3.07 and 4 at 3.09 Å)", "Ir": "5 B (2 at 2.20 and 3 at 2.23 Å), 6 Ir at 2.66 to 3.12 Å and 3 Ca (1 at 2.94 and 2 at 3.20 Å)", "B": "1 B at 1.90 Å, 5 Ir (2 at 2.20 and 3 at 2.23 Å) and 3 Ca (2 at 3.07 and 1 at 3.09 Å)"}, "lowest_mixture_of_other_formulas": [{"formula": "CaIr2B2", "space_group": "Fddd", "share_of_atoms": 0.556, "formation_energy_eV_per_atom": -0.779, "structure_is_from": "the Materials Project"}, {"formula": "IrB", "space_group": "Cmcm", "share_of_atoms": 0.444, "formation_energy_eV_per_atom": -0.26, "structure_is_by_analogy": true}], "energy_above_that_mixture_meV_per_atom": 92}, "notes_on_the_results": {"notes": ["The crystal lies 96 meV per atom above another structure of this formula, one from Alexandria in space group P4_2/n. That structure has a formation energy of −0.552 eV per atom and 12.7 Å³ per atom, and is listed with 18 atoms in its primitive cell. On its own mesh of k-points, that structure's gap is zero in r²SCAN.", "No lower state came from starting with parallel spins."]}, "run_times": {"relaxation_and_ground_state": ["The learned potential PET-MAD, first guess at the structure, which DFT may not use (18 atoms): 20 s on 4 vCPUs (Intel Xeon).", "Our DFT code, r²SCAN single point, 5 runs (18 atoms): from 22 s (75 k-points, spin-polarised) to 30 s (150 k-points, spin-polarised, light settings) on 4 vCPUs (Intel Xeon), summing to 2.1 min.", "Our DFT code, r²SCAN relaxation (18 atoms, 245 k-points, 6 steps): 9 s on 16 vCPUs (Intel Xeon).", "Our DFT code, r²SCAN single point with band energies (18 atoms, 200 k-points, bands at 123 k-points): 7 s on 16 vCPUs (AMD EPYC).", "Our DFT code, r²SCAN single point with density of states (18 atoms, 108 k-points, 864-point k-mesh for the density of states): 11 s on 16 vCPUs (Intel Xeon).", "Our DFT code, r²SCAN+SOC single point with density of states (18 atoms, 108 k-points, 864-point k-mesh for the density of states): 63 s on 16 vCPUs (Intel Xeon).", "Together these used 34 vCPU-minutes."]}}